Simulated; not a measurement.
{"material": "amorphous TiZnO₃ on 4H-SiC", "family": "amorphous insulators on GaN and silicon carbide", "design": {"channel": "4H-SiC", "host": "Ti", "guest": "Zn", "share": 0.5, "nitrogen": 0}, "what": "one cell of amorphous TiZnO₃", "formula": "Ti23Zn23O69", "method": "Quenched from the melt with the learned potential PET-MAD, which also gave the vibrations, and relaxed with its cell in r²SCAN (our DFT code). The gap with vibrations is from one snapshot, so its difference from the gap at rest is noisy. A gap is at Γ. It passes over one filled level for every 20 anions, and up to as many empty ones that are spread over fewer than ten atoms. The optical permittivity is from r²SCAN in VASP.", "check_against_measurements": {"summary": "Barriers for holes were compared with 18 photoemission values from three groups, mostly of simple oxides on GaN. A change of insulator within one group's values was 0.63 eV off, against 1.03 eV for predicting no change, but among the metal oxides alone it was hardly better than predicting no change. Barriers for electrons failed the same check (1.6 eV off, no better than no change), and oxynitrides, the interface's own dipole and the other properties are unchecked.", "properties": {"barrier for holes": {"bar": "missed, with an error in a change of 0.63 eV, where 0.5 was allowed and predicting no change gives 1.03", "least_change_taken_as_resolved": "0.65 eV"}}, "failed": {"barrier for electrons": "an error in a change of 1.63 eV, against a bar of 0.50 and 1.60 for predicting no change"}}, "known_limit": "Against 12 measured cases on GaN and SiC, ten of this method's conduction edges were within about 0.8 eV, as often high as low. MgO's was about 3 eV too low, and that of an oxide of Al and Ti 1.5 eV too high. So a change in the barrier for electrons between insulators was no better than predicting none.", "caveats": ["By our own rule, a cell is partly crystallised if its cations' strongest Bragg peak is over half a perfect crystal's. Glassy ones have 0.15 to 0.4 of it, and some lie between.", "The hybrid's gaps of these glasses can miss those of real films by about 2 eV either way. Silica's is 9.9 eV against a measured 8.9 (Afanas'ev and Stesmans, 2000), and MgO's barriers on GaN are 2.3 eV for holes and 0.1 for electrons, against a measured 1.2 and 2.8 (Supardan and colleagues, 2019)."], "quench_ps": 15.9, "partly_crystallised": false, "density_g_cm3": 4.399, "optical_permittivity_zz": 4.605, "gap_ev": {"r2scan": 2.991, "hse06": 4.288, "dielectric_dependent_pbe0": 4.728, "dielectric_dependent_pbe0_with_vibrations": 4.74}, "cations": {"Ti": {"anions_around": 5.565, "median_bond_angstrom": 1.946}, "Zn": {"anions_around": 4.304, "median_bond_angstrom": 1.995}}, "largest_force_left_ev_angstrom": 0.034, "structure_from_learned_potential": {"lattice_angstrom": [[11.216, 0.0, 0.0], [0.0, 11.216, 0.0], [0.0, 0.0, 11.216]], "sites_fractional": [["O", 0.466, 0.5288, 0.8338], ["O", 0.432, 0.3447, 0.4085], ["O", 0.8806, 0.327, 0.0463], ["O", 0.0582, 0.6704, 0.2649], ["Ti", 0.8073, 0.1983, 0.4458], ["O", 0.5377, 0.6885, 0.0094], ["O", 0.2471, 0.123, 0.8268], ["Ti", 0.5309, 0.2897, 0.0446], ["Zn", 0.2826, 0.3646, 0.085], ["Ti", 0.6073, 0.545, 0.9178], ["O", 0.0861, 0.4842, 0.1054], ["Ti", 0.7006, 0.7638, 0.057], ["Zn", 0.9244, 0.9149, 0.918], ["O", 0.291, 0.0439, 0.0725], ["Ti", 0.6804, 0.0444, 0.913], ["O", 0.9543, 0.1097, 0.1702], ["Ti", 0.8076, 0.2221, 0.145], ["Zn", 0.7548, 0.9079, 0.4129], ["Ti", 0.1014, 0.097, 0.0985], ["Ti", 0.1799, 0.8843, 0.5266], ["O", 0.6068, 0.8062, 0.4217], ["O", 0.6886, 0.7364, 0.2112], ["O", 0.858, 0.8429, 0.0628], ["O", 0.8143, 0.0049, 0.817], ["Zn", 0.4402, 0.791, 0.3813], ["Zn", 0.8438, 0.4544, 0.3701], ["O", 0.4842, 0.6326, 0.3003], ["O", 0.6475, 0.1613, 0.7758], ["O", 0.8208, 0.2824, 0.289], ["O", 0.0637, 0.0213, 0.9521], ["O", 0.9112, 0.5979, 0.6978], ["Ti", 0.1263, 0.5215, 0.2732], ["O", 0.0968, 0.7347, 0.5272], ["Zn", 0.3897, 0.008, 0.685], ["Zn", 0.6071, 0.3742, 0.4639], ["O", 0.7668, 0.0863, 0.0395], ["Zn", 0.0429, 0.708, 0.7059], ["Zn", 0.4953, 0.8043, 0.8719], ["O", 0.0172, 0.1015, 0.7097], ["O", 0.5338, 0.1181, 0.9872], ["O", 0.7547, 0.6262, 0.9865], ["O", 0.3709, 0.2611, 0.9563], ["O", 0.2293, 0.9474, 0.6684], ["O", 0.3822, 0.5636, 0.6212], ["Ti", 0.5473, 0.5699, 0.6672], ["Zn", 0.4223, 0.4731, 0.2917], ["O", 0.4064, 0.1139, 0.2913], ["O", 0.0344, 0.9581, 0.5094], ["O", 0.2816, 0.6696, 0.8881], ["O", 0.8354, 0.3316, 0.7606], ["Zn", 0.4252, 0.7004, 0.1448], ["Zn", 0.6637, 0.3431, 0.7632], ["Zn", 0.8987, 0.9526, 0.6398], ["Zn", 0.6217, 0.8151, 0.6007], ["O", 0.9319, 0.8996, 0.3175], ["Zn", 0.0622, 0.3069, 0.468], ["O", 0.6335, 0.2385, 0.162], ["O", 0.2715, 0.6238, 0.1353], ["O", 0.0371, 0.3947, 0.6074], ["O", 0.6245, 0.3812, 0.9473], ["Ti", 0.2493, 0.6314, 0.539], ["Ti", 0.1829, 0.6082, 0.0055], ["O", 0.5411, 0.7301, 0.7258], ["Ti", 0.6551, 0.6441, 0.3539], ["O", 0.219, 0.9649, 0.3902], ["O", 0.2261, 0.248, 0.48], ["O", 0.1398, 0.252, 0.0389], ["O", 0.1769, 0.1417, 0.2603], ["O", 0.2902, 0.3675, 0.7247], ["O", 0.1236, 0.9455, 0.1884], ["O", 0.6647, 0.4818, 0.3397], ["O", 0.0583, 0.7207, 0.0001], ["O", 0.8298, 0.6378, 0.4022], ["Ti", 0.2986, 0.9938, 0.237], ["Ti", 0.3039, 0.5399, 0.7873], ["Ti", 0.2989, 0.2488, 0.3432], ["Zn", 0.9697, 0.7396, 0.3962], ["O", 0.4126, 0.9534, 0.8519], ["O", 0.4525, 0.4014, 0.1298], ["Ti", 0.9594, 0.4343, 0.7319], ["Zn", 0.8553, 0.1653, 0.7393], ["O", 0.0653, 0.3125, 0.8353], ["Ti", 0.0247, 0.3761, 0.9935], ["O", 0.7324, 0.0427, 0.3075], ["Ti", 0.2272, 0.2899, 0.8477], ["O", 0.6367, 0.6098, 0.5376], ["O", 0.8076, 0.3422, 0.5073], ["O", 0.6404, 0.8892, 0.9539], ["Ti", 0.6, 0.1221, 0.6163], ["Zn", 0.58, 0.1308, 0.298], ["O", 0.6265, 0.194, 0.4584], ["Ti", 0.1143, 0.0123, 0.7859], ["O", 0.2349, 0.5522, 0.4048], ["O", 0.3214, 0.7772, 0.5043], ["Zn", 0.3849, 0.3213, 0.5847], ["O", 0.9989, 0.5074, 0.8927], ["O", 0.9756, 0.1585, 0.4168], ["O", 0.3882, 0.8601, 0.2275], ["O", 0.7903, 0.095, 0.5816], ["Zn", 0.809, 0.6523, 0.5781], ["O", 0.2494, 0.3814, 0.2531], ["O", 0.4424, 0.1648, 0.6298], ["O", 0.5551, 0.9704, 0.6186], ["Ti", 0.0496, 0.0258, 0.3519], ["Zn", 0.832, 0.9711, 0.181], ["Ti", 0.3772, 0.0843, 0.9431], ["O", 0.6807, 0.5403, 0.7787], ["O", 0.7988, 0.8316, 0.5679], ["O", 0.0168, 0.4362, 0.3496], ["Zn", 0.9163, 0.639, 0.9539], ["O", 0.0168, 0.865, 0.7675], ["O", 0.1766, 0.5978, 0.6925], ["O", 0.5574, 0.3931, 0.6329], ["O", 0.2356, 0.4539, 0.9283], ["Zn", 0.039, 0.8004, 0.1527]]}, "structure_after_r2scan": {"lattice_angstrom": [[11.151, -0.163, -0.002], [-0.163, 11.166, 0.08], [-0.002, 0.08, 11.246]], "sites_fractional": [["O", 0.4658, 0.5244, 0.8371], ["O", 0.4379, 0.3451, 0.4036], ["O", 0.8785, 0.3294, 0.0425], ["O", 0.0584, 0.6736, 0.2628], ["Ti", 0.8068, 0.1957, 0.4387], ["O", 0.5366, 0.6827, 0.0135], ["O", 0.2473, 0.1226, 0.8277], ["Ti", 0.5325, 0.287, 0.0383], ["Zn", 0.2899, 0.3745, 0.0847], ["Ti", 0.6081, 0.5413, 0.9221], ["O", 0.0844, 0.4905, 0.102], ["Ti", 0.6976, 0.7631, 0.0568], ["Zn", 0.9201, 0.916, 0.9198], ["O", 0.289, 0.0418, 0.0731], ["Ti", 0.6777, 0.0396, 0.9124], ["O", 0.9509, 0.1137, 0.1659], ["Ti", 0.808, 0.221, 0.142], ["Zn", 0.7608, 0.9155, 0.4203], ["Ti", 0.1002, 0.1006, 0.1008], ["Ti", 0.1817, 0.8839, 0.5292], ["O", 0.611, 0.8089, 0.4247], ["O", 0.6886, 0.7454, 0.2135], ["O", 0.8605, 0.8428, 0.0663], ["O", 0.8106, 0.0013, 0.8168], ["Zn", 0.4415, 0.7932, 0.3847], ["Zn", 0.8408, 0.4554, 0.3612], ["O", 0.4878, 0.637, 0.3035], ["O", 0.6498, 0.1555, 0.7675], ["O", 0.8185, 0.2853, 0.2843], ["O", 0.063, 0.021, 0.9542], ["O", 0.9127, 0.5897, 0.6891], ["Ti", 0.1281, 0.5251, 0.2711], ["O", 0.095, 0.7345, 0.5289], ["Zn", 0.3905, 0.9992, 0.6888], ["Zn", 0.6149, 0.374, 0.4749], ["O", 0.7626, 0.0845, 0.04], ["Zn", 0.0396, 0.707, 0.7087], ["Zn", 0.4571, 0.7796, 0.8741], ["O", 0.0157, 0.0993, 0.7121], ["O", 0.5337, 0.1193, 0.9779], ["O", 0.7544, 0.6226, 0.9947], ["O", 0.3694, 0.2604, 0.9616], ["O", 0.2268, 0.9441, 0.6734], ["O", 0.3795, 0.5609, 0.6232], ["Ti", 0.5477, 0.5704, 0.6716], ["Zn", 0.4808, 0.4635, 0.281], ["O", 0.4047, 0.1207, 0.2862], ["O", 0.0375, 0.9601, 0.5129], ["O", 0.2975, 0.677, 0.8881], ["O", 0.8352, 0.3282, 0.753], ["Zn", 0.4276, 0.7038, 0.1515], ["Zn", 0.6634, 0.3389, 0.7624], ["Zn", 0.9025, 0.9509, 0.6412], ["Zn", 0.6255, 0.8156, 0.6094], ["O", 0.9262, 0.9037, 0.3248], ["Zn", 0.0644, 0.3097, 0.464], ["O", 0.6315, 0.2378, 0.1576], ["O", 0.2713, 0.6298, 0.1357], ["O", 0.0435, 0.3936, 0.6044], ["O", 0.6304, 0.3742, 0.9384], ["Ti", 0.2465, 0.631, 0.5416], ["Ti", 0.1894, 0.6148, 0.0031], ["O", 0.5341, 0.7288, 0.7284], ["Ti", 0.6563, 0.6558, 0.3571], ["O", 0.2213, 0.9664, 0.3922], ["O", 0.229, 0.2542, 0.4789], ["O", 0.1407, 0.2554, 0.0373], ["O", 0.1754, 0.1426, 0.2604], ["O", 0.2917, 0.367, 0.7293], ["O", 0.1176, 0.9473, 0.1932], ["O", 0.6577, 0.4843, 0.3394], ["O", 0.0627, 0.7204, 0.9981], ["O", 0.8287, 0.6372, 0.3988], ["Ti", 0.2979, 0.9956, 0.2381], ["Ti", 0.3053, 0.5372, 0.7846], ["Ti", 0.3014, 0.2581, 0.3401], ["Zn", 0.9723, 0.74, 0.3932], ["O", 0.4075, 0.9461, 0.8572], ["O", 0.4641, 0.4117, 0.1174], ["Ti", 0.9633, 0.4311, 0.7279], ["Zn", 0.8511, 0.1609, 0.7324], ["O", 0.0653, 0.3134, 0.8354], ["Ti", 0.0259, 0.3798, 0.9923], ["O", 0.7336, 0.0493, 0.3088], ["Ti", 0.2259, 0.2877, 0.8533], ["O", 0.6349, 0.6115, 0.5396], ["O", 0.8041, 0.3406, 0.5015], ["O", 0.6382, 0.8862, 0.9583], ["Ti", 0.5959, 0.1179, 0.6117], ["Zn", 0.5782, 0.1326, 0.2969], ["O", 0.6232, 0.1922, 0.4574], ["Ti", 0.1119, 0.01, 0.7892], ["O", 0.2265, 0.5554, 0.4084], ["O", 0.3223, 0.7784, 0.5077], ["Zn", 0.3799, 0.3164, 0.585], ["O", 0.9962, 0.508, 0.8883], ["O", 0.9751, 0.1604, 0.4131], ["O", 0.3889, 0.8635, 0.2324], ["O", 0.789, 0.0875, 0.5736], ["Zn", 0.8083, 0.6481, 0.5759], ["O", 0.2478, 0.3846, 0.2487], ["O", 0.4396, 0.1606, 0.6303], ["O", 0.5472, 0.9645, 0.6126], ["Ti", 0.0515, 0.0267, 0.3558], ["Zn", 0.8293, 0.9704, 0.1832], ["Ti", 0.3744, 0.0802, 0.942], ["O", 0.6814, 0.549, 0.7829], ["O", 0.7996, 0.8279, 0.5734], ["O", 0.0148, 0.4369, 0.3451], ["Zn", 0.9173, 0.633, 0.9615], ["O", 0.0126, 0.8619, 0.7723], ["O", 0.1764, 0.602, 0.6999], ["O", 0.5552, 0.3934, 0.6376], ["O", 0.235, 0.458, 0.9297], ["Zn", 0.0362, 0.8013, 0.147]]}, "run_times": ["r²SCAN and HSE06 on the channel's crystal in our DFT code (8 atoms): 8 s on 16 vCPUs (Intel Xeon).", "melt, quench and vibrations of the glass with PET-MAD, 6 runs (115 atoms): 2,276 to 3,147 s each on 4 vCPUs (AMD EPYC).", "r²SCAN relaxation of the glass in our DFT code, 6 runs (115 atoms): 285 to 706 s each on 16 vCPUs (AMD EPYC, Intel Xeon).", "levels of the glass in our DFT code, once with HSE06 and twice with dielectric-dependent PBE0, 6 runs (115 atoms): 351 to 687 s each on 16 vCPUs (AMD EPYC, Intel Xeon).", "melt and quench of the insulator on the channel with PET-MAD, 10 runs (290 atoms): 1,409 to 2,387 s each on 16 vCPUs (AMD EPYC).", "r²SCAN relaxation of the stack in our DFT code, 10 runs (386 atoms): 300 to 532 s each on 16 vCPUs (AMD EPYC, Intel Xeon)."]}